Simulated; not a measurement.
{"formula": "Ba3Sb2S7", "space_group": "C2/c", "property": "point defect", "of": {"defect": "F on S's site", "site": ["S", "8f", 0.2458, 0.1013, 0.6349]}, "method": {"name": "HSE06 supercell at one k-point, with the atoms held where r²SCAN+rVV10 left them after a search in PBEsol, and corrected for its size", "program": "VASP 6.6.1, with our DFT code for the band gap and the permittivities, and pydefect 0.10.1 for the correction"}, "notes": ["VASP then ran HSE06 on six of the defect's structures and on the perfect cell, with the atoms held. Those are the states that were stable in r²SCAN or might become so, and the hybrid hasn't tested any other charge. The valence-band top is the perfect cell's highest level, moved by r²SCAN's step from its k-point to the true top, and the gap of 2.8 eV is HSE06's by our DFT code. These values leave out spin–orbit coupling, which hardly changes the ground state's gap.", "Only the nearest neighbours are listed, so longer bonds may be left out.", "The remaining notes are on the crystal's structure and ground state.", "The gap in r²SCAN+rVV10 is typically 20 to 30% too narrow, by our tests."], "caution": "Some of these results are doubtful; see the notes after them.", "values": {"host_band_gap_eV": 2.78, "stable_charges": null, "transition_levels": [{"charges": "+1/-1", "above_valence_band_eV": 1.37, "below_conduction_band_eV": 1.41}, {"charges": "-1/-3", "above_valence_band_eV": null, "below_conduction_band_eV": null}]}, "structure": {"cell": {"a": 18.337, "b": 12.249, "c": 13.159, "beta": 110.14}, "sites": [["Ba", "8f", 0.0982, 0.0038, 0.1727], ["Ba", "8f", 0.1061, 0.4988, 0.1766], ["Ba", "8f", 0.131, 0.2551, 0.4428], ["Sb", "8f", 0.0836, 0.2769, 0.9079], ["Sb", "8f", 0.2304, 0.0283, 0.9897], ["S", "8f", 0.0523, 0.251, 0.6278], ["S", "8f", 0.0542, 0.2539, 0.1804], ["S", "8f", 0.0791, 0.4796, 0.9122], ["S", "8f", 0.0856, 0.0083, 0.9153], ["S", "8f", 0.1418, 0.2517, 0.1137], ["S", "8f", 0.2458, 0.1013, 0.6349], ["S", "8f", 0.2476, 0.1033, 0.362]], "relaxed_in": "r²SCAN+rVV10", "starting_structure": "a calculated one from the Materials Project"}, "ground_state": {"method": "r²SCAN+rVV10", "program": "our DFT code", "energy_above_hull_meV_per_atom": 0, "magnetic_order": "none"}, "notes_on_the_results": {"notes": ["Charges from +1 to −3 were calculated, in a supercell of 48 atoms whose images lie 11.0 Å apart. There, at one mean-value k-point, away from Γ, VASP relaxed 20 defect structures with PBEsol, and then, with r²SCAN+rVV10, the best at each charge that the defect held. A relaxation stops, often at its first step in the second functional, once it is predicted to gain under 4 meV more in the first or 8 meV in the second, and that gain is counted. One that runs out of steps may have up to 50 meV left. The size correction (after Kumagai and Oba) uses a static permittivity of 10.5 to 12.3 by axis. Of three sites it is on the one that is lowest at a charge of +1, by 0.39 and 0.83 eV in PBEsol. Its other charges were started only there, and on another site its levels may differ. Of the seven sites that S has, only three were calculated.", "The study in r²SCAN has these doubts. At a charge of −3, but for the move of the conduction-band bottom to HSE06's, electrons are bound hardly more deeply than in the perfect crystal, if at all, and may lie on the host. So that charge isn't counted. Whether a charge more negative than −1 is stable isn't known, since that turns on an energy that this method can't give. The hybrid ran only on its structures, so a level beside a charge of −3 isn't settled here either.", "As the Fermi level rises through the gap, the defect's charge seems to go from +1 to −1, then −3. (+1/−1) lies 1.37 eV above the valence-band top and 1.41 eV below the conduction-band bottom. It takes more than one electron at once (negative U), and there the charge 0 lies 0.76 eV higher. (−1/−3) isn't settled, and came out 1.90 eV above the valence-band top and 0.88 eV below the conduction-band bottom. It takes more than one electron at once (negative U), and there the charge −2 lies 0.61 eV higher.", "Counting from the valence-band top, the study from r²SCAN+rVV10's energies, in the same gap, has (+1/−1) at 1.25 eV; (−1/−3) at 1.79 eV. Not all of that study's levels are settled.", "At a charge of +1, it has 1 Sb at 2.05 Å, where S had 1 Sb at 2.42 Å, and lies 0.6 Å off the site. At a charge of −1, it has 1 Sb at 2.63 Å and 2 Ba at 2.67 to 2.74 Å, where S had 1 Sb at 2.42 Å, and lies 0.4 Å off the site, and one S atom has moved 0.9 Å towards the defect's site. At a charge of −3, it has 1 Sb at 2.67 Å and 2 Ba at 2.70 Å, where S had 1 Sb at 2.42 Å, and lies 0.4 Å off the site, and one S atom has moved 0.9 Å towards the defect's site.", "HSE06 often makes so wide a gap too narrow, by a few tenths of an eV or, in the widest, by over 2 eV, so levels may lie further from one edge or both than is given, and one just inside the true gap may be missed."], "on_the_method": {"known_error": "Twenty donors' levels were 0.13 eV from measured ones on average, but the eight deeper than 0.1 eV were 0.3 off and the worst 1.2."}}, "run_times": {"this_property": ["Our DFT code, r²SCAN single point, 2 runs (48 atoms): 11 s (9 k-points) and 28 s (30 k-points) on 16 vCPUs (AMD EPYC).", "Our DFT code, r²SCAN single point with band energies, 3 runs (48 atoms, 9 k-points): from 45 s (bands at 37 k-points) to 59 s (bands at 34 k-points) on 16 vCPUs (AMD EPYC), summing to 2.5 min.", "Our DFT code, HSE06 single point with band energies (48 atoms, 4 k-points, bands at 3 k-points): 7.3 min on 32 vCPUs (AMD EPYC).", "Our DFT code, r²SCAN single point with band energies (48 atoms, 18 k-points, bands at 4 k-points): 16 s on 16 vCPUs (AMD EPYC).", "Our DFT code, r²SCAN DFPT Γ-point phonons, permittivity and Born charges with their ground state (48 atoms, 16 k-points, further k-points of its own for the field's response): 5.2 min on 16 vCPUs (AMD EPYC).", "pydefect, finite-size charge corrections, 52 runs: 2 to 4 s each on 4 vCPUs (AMD EPYC), summing to 2.2 min.", "Its runs, timed or not, include those on the perfect crystal, and the semilocal search for the defect's structures."]}}